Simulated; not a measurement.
{"material": "amorphous Si₇₃Al₂₇ oxide", "nominal_atomic_percent": {"Al": 9.42, "O": 65.1, "Si": 25.48}, "how_its_cells_were_made": "The learned potential PET-MAD-S 1.6 cooled 6 melts of about 102 atoms (starting temperature 4300 to 4500 K) at 94 to 99 K/ps, with its pressure corrected to DFT's, to 45% of their starting temperature, and then to 300 K in a few ps. VASP, in r²SCAN+rVV10 without spin, then relaxed each glass's atoms and volume at 0 K. Springs kept the hot anions from pairing. So fast a quench leaves more disorder than a real glass has, and the composition may really crystallise or unmix.", "cell": "Number 1 of 6. One cell's values scatter about the glass's.", "atoms_in_the_cell": {"Al": 10, "O": 67, "Si": 26}, "structure": {"method": "A learned potential's quench, last relaxed in r²SCAN+rVV10 by our DFT code.", "cubic_cell_side_angstrom": 11.165, "positions_angstrom": {"Al": [[0.6, 5.68, 8.35], [3.98, 8.35, 10.98], [3.29, 4.85, 7.45], [5.68, 10.47, 10.17], [10.27, 3.27, 8.52], [10.64, 8.96, 8.42], [4.6, 8.12, 5.18], [0.73, 7.28, 10.73], [2.45, 7.83, 8.74], [4.74, 4.18, 9.48]], "O": [[6.17, 9.76, 2.55], [8.92, 0.84, 9.87], [10.64, 8.06, 0.34], [8.72, 7.02, 6.0], [1.46, 4.11, 3.89], [0.88, 3.87, 8.37], [5.26, 5.33, 1.96], [4.96, 7.56, 6.72], [4.38, 10.86, 7.68], [2.36, 1.01, 8.8], [10.29, 9.92, 2.2], [5.41, 0.94, 3.38], [3.17, 6.02, 3.37], [10.51, 9.06, 6.57], [0.89, 9.81, 4.29], [6.81, 7.28, 8.54], [6.0, 3.41, 4.47], [6.68, 9.91, 8.92], [3.35, 3.39, 8.52], [3.96, 7.59, 1.37], [2.88, 11.06, 5.53], [8.5, 0.41, 1.26], [5.22, 7.4, 3.78], [10.99, 10.53, 8.95], [3.89, 10.29, 10.1], [2.91, 8.45, 5.1], [6.35, 3.76, 9.76], [4.26, 7.68, 9.24], [2.26, 8.06, 10.54], [9.04, 8.51, 8.83], [6.38, 0.7, 10.86], [6.77, 7.26, 1.74], [5.09, 1.42, 5.89], [10.69, 0.43, 5.56], [10.46, 2.92, 4.59], [7.7, 9.2, 6.73], [8.25, 2.75, 3.42], [9.51, 7.22, 2.51], [8.27, 4.5, 5.54], [10.36, 5.35, 7.25], [1.04, 5.55, 10.41], [10.98, 0.3, 0.24], [1.38, 2.35, 5.88], [2.0, 3.01, 10.63], [3.71, 5.04, 10.57], [9.34, 9.43, 4.6], [7.59, 5.21, 0.41], [0.41, 7.49, 8.89], [10.39, 5.79, 4.6], [0.07, 1.95, 9.37], [5.69, 9.06, 0.12], [2.2, 4.5, 1.46], [9.06, 4.06, 9.5], [5.2, 10.03, 5.09], [8.26, 9.02, 0.93], [7.54, 5.21, 3.15], [10.09, 4.37, 2.42], [10.47, 1.56, 2.44], [3.13, 4.37, 5.86], [10.03, 2.42, 7.06], [0.7, 6.28, 2.52], [3.49, 10.19, 3.17], [8.0, 2.71, 0.32], [2.26, 6.22, 7.89], [3.48, 2.51, 4.12], [2.23, 9.46, 8.16], [4.89, 5.39, 8.11]], "Si": [[7.89, 1.14, 11.12], [1.9, 5.23, 2.83], [8.93, 8.59, 5.94], [7.5, 3.97, 4.19], [6.73, 8.79, 1.36], [10.36, 5.9, 2.99], [7.77, 3.97, 10.5], [9.84, 2.9, 3.12], [9.7, 8.53, 1.53], [7.55, 8.75, 8.33], [4.44, 6.64, 2.58], [10.75, 10.07, 5.16], [5.08, 10.53, 3.42], [6.83, 5.67, 1.76], [9.46, 5.57, 5.9], [10.07, 0.25, 1.57], [2.35, 3.31, 4.97], [10.94, 2.03, 5.82], [10.53, 0.56, 9.87], [2.5, 9.85, 4.48], [2.26, 4.55, 11.05], [3.08, 10.72, 8.71], [4.39, 11.16, 6.12], [5.29, 6.99, 8.15], [5.02, 2.14, 4.42], [1.82, 2.57, 9.09]]}}, "density": {"method": "The volume that VASP's r²SCAN+rVV10 gave after the learned potential's quench.", "known_error": "It was 4% from the measured density (root mean square) in 45 oxide glasses and dense films.", "g_per_cm3": 2.47}, "thermal_conductivity": {"method": "Calculated by the harmonic theory of Allen and Feldman, in r²SCAN+rVV10 without spin, by our plane-wave PAW DFT code. That relaxed the cell's atoms again at its volume, to 0.003 eV/Å, and found its force constants by perturbation theory, at 500 eV and Γ. They were interpolated to 4×4×4 wavevectors, with the long-ranged forces of the Born charges. A mode's diffusivity sums its couplings to the others by the heat flux, and we gave that sum's delta function a Gaussian's standard deviation of 1.5 meV, which is four spacings of the lower half of the modes. The modes have Bose–Einstein statistics, and the structure is frozen at every temperature. Anharmonicity, the long free paths of sound waves, any electrons' heat and a film's interfaces are left out.", "known_error": "It usually reads low, and it failed its check on films. For about 55 bulk oxide glasses at room temperature, it gave a median 0.8 of the measured value, and 0.65 to 1.1 for eight in ten. About a quarter of those were measured as diffusivities, which we multiplied by our own heat capacities. For 19 oxide and nitride films the median was 0.8 too, but that range was 0.5 to 1.6, and it predicted the changes between one laboratory's films no better than assuming none. In–Zn and In–Ga–Zn oxides read 0.45 to 0.75, and no oxide of Hf or Zr could be checked. Other temperatures are nearly unchecked, and the cold values can be much lower still, as Si₃N₄'s was at 100 K.", "at_300_k_w_per_m_k": 0.996, "along_x_y_and_z_at_300_k_w_per_m_k": [1.01, 1.07, 0.903], "by_temperature_w_per_m_k": {"100 K": 0.457, "150 K": 0.659, "200 K": 0.805, "250 K": 0.914, "300 K": 0.996, "400 K": 1.11, "500 K": 1.18, "600 K": 1.22}}, "dielectric_response": {"method": "Perturbation theory in r²SCAN+rVV10 by our DFT code, on a shifted 2×2×2 mesh, with the ions' part from the harmonic modes at Γ. One soft mode can dominate that part in a cell.", "known_error": "These weren't themselves checked against measurements. In 356 oxide cells both constants were a median 2% above those of a method in VASP, whose static constant erred by about 25% against measured oxides. That one was 1.6 to 1.8 times too high for five of nine films with much La or Zr, and only 0.4 to 0.6 of the four highest measured constants, those of Nb₂O₅, SrTa₂O₆, LaLuO₃ and a bismuth borate.", "electronic_dielectric_constant": 2.32, "static_dielectric_constant": 4.93, "mean_born_charges_e": {"Al": 2.69, "O": -1.64, "Si": 3.2}}, "run_times": ["r²SCAN+rVV10 relaxation, perturbation theory with a field and Allen–Feldman sums in our DFT code (103 atoms): 487 s on 16 vCPUs (AMD EPYC)."]}